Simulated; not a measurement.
{"formula": "Ta3Mo2Pd", "space_group": "P4/mmm", "property": "relaxed structure and formation energy", "method": {"name": "r²SCAN", "program": "dft", "known_error": "On alloys and other crystals with few anions or none in our tests, it missed measured formation enthalpies by 0.05 eV per atom and volumes by 1.5% on average. Its competing phases and elements may have used any of our builds. Put on one zero, their energies agreed within 0.13 meV per atom in nine of ten, but about one magnetic run in fifty ended in another state."}, "notes": ["A learned potential took the relaxation's first steps, and DFT finished it. No distortion of lower symmetry was looked for, except any that an order of spins or orbitals brings, so the crystal may be unstable against one.", "The values with spin–orbit coupling rest on a further run, with no atom moved. All the others leave it out.", "The hull is built from a list of measured and predicted phases of these elements, in the same method. Most of those were relaxed by a learned potential and then loosely by DFT, which in a few left the potential's cell as it was.", "In our tests the cohesive energies of 22 transition metals missed by 0.4 eV per atom on average, and a compound carries its elements' errors in proportion.", "The states at the Fermi level are averaged over about 0.1 eV.", "A label such as Ta1 counts that element's sites, in the structure's order.", "The formation energy is relative to bcc Ta, bcc Mo and fcc Pd (ferromagnetic in r²SCAN, unlike the real metal; the moments lower that metal by about 10 meV per Pd atom).", "Our list of phases has no other structure of this formula, so none was compared."], "values": {"formation_energy_eV_per_atom": -0.2, "energy_above_hull_meV_per_atom": 57, "cohesive_energy_eV_per_atom": 6.74, "band_gap_eV": 0.0, "states_at_fermi_level_per_eV_per_atom": 0.71, "unenhanced_sommerfeld_coefficient_mJ_per_K2_per_mol_of_atoms": 1.68, "density_g_per_cm3": 13.97, "volume_Å3_per_atom": 16.66, "magnetic_order": "none", "formation_energy_with_spin_orbit_eV_per_atom": -0.205, "band_gap_with_spin_orbit_eV": 0.0, "states_at_fermi_level_with_spin_orbit_per_eV_per_atom": 0.68, "dimensions_of_bonding": 3, "is_polar": false, "nearest_neighbours_Å": {"Ta–Mo": 2.72, "Ta–Pd": 2.83}, "neighbours": {"Ta1": "8 Mo at 2.81 Å and 6 Ta (2 at 3.09 and 4 at 3.25 Å)", "Ta2": "4 Mo at 2.72 Å, 4 Pd at 2.83 Å and 6 Ta (1 at 3.09, 4 at 3.25 and 1 at 3.30 Å)", "Mo": "8 Ta (4 at 2.72 and 4 at 2.81 Å), 1 Pd at 3.12 Å and 5 Mo at 3.25 Å", "Pd": "8 Ta at 2.83 Å, 2 Mo at 3.12 Å and 4 Pd at 3.25 Å"}, "lowest_mixture_of_other_formulas": [{"formula": "TaMo", "space_group": "Pm-3m", "share_of_atoms": 0.667, "formation_energy_eV_per_atom": -0.199, "structure_is_from": "OQMD"}, {"formula": "TaPd", "space_group": "P4/nmm", "share_of_atoms": 0.333, "formation_energy_eV_per_atom": -0.374, "structure_is_from": "the Materials Project"}], "energy_above_that_mixture_meV_per_atom": 57}, "structure": {"cell": {"a": 3.247, "c": 9.483}, "sites": [["Ta", "1a", 0, 0, 0], ["Ta", "2g", 0, 0, 0.3258], ["Mo", "2h", 0.5, 0.5, 0.1714], ["Pd", "1d", 0.5, 0.5, 0.5]], "relaxed_in": "r²SCAN", "before_relaxation": {"source": "a calculated one from the Alexandria database", "space_group": "P4/mmm", "cell": {"a": 3.263, "c": 9.543}, "sites": [["Ta", "1a", 0, 0, 0], ["Ta", "2g", 0, 0, 0.3252], ["Mo", "2h", 0.5, 0.5, 0.1712], ["Pd", "1d", 0.5, 0.5, 0.5]]}}, "notes_on_the_results": {"notes": ["No lower state came from starting with parallel or opposed spins."]}, "run_times": {"relaxation_and_ground_state": ["The learned potential PET-MAD, first guess at the structure, which DFT may not use (6 atoms): 15 s on 4 vCPUs (AMD EPYC).", "r²SCAN single point, 13 runs: from 6 s (6 atoms, 384 k-points, light settings) to 25 s (12 atoms, 192 k-points, spin-polarised, light settings) on 4 vCPUs (AMD EPYC), summing to 2.8 min.", "r²SCAN relaxation (6 atoms, 384 k-points, 5 steps): 14 s on 4 vCPUs (AMD EPYC).", "r²SCAN single point with band energies (6 atoms, 432 k-points, bands at 205 k-points): 18 s on 4 vCPUs (AMD EPYC).", "r²SCAN single point with density of states (6 atoms, 243 k-points, 1,944-point k-mesh for the density of states): 16 s on 4 vCPUs (AMD EPYC).", "r²SCAN+SOC single point with density of states (6 atoms, 243 k-points, 1,944-point k-mesh for the density of states): 16 s on 16 vCPUs (AMD EPYC).", "Together these used 20 vCPU-minutes."]}}